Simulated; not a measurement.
{"formula": "Rb6O", "space_group": "P6_3/m", "property": "electric field gradients and quadrupole couplings", "method": {"name": "r²SCAN", "program": "dft", "known_error": "In our tests on 74 crystals, none a known magnet or with a U, 83 quadrupole couplings lay typically 10% from the measured ones, but small ones can be far off, and in four salts with nearly degenerate d orbitals Fe's Mössbauer splittings were mostly 1.6 to 3 times too large."}, "notes": ["The remaining notes are on the crystal's structure and ground state.", "r²SCAN can give a metal moments that are too large, or that the real one lacks, and can choose the wrong order."], "caution": "Some of these results are doubtful; see the notes after them.", "values": {"sites": null}, "structure": {"cell": {"a": 8.507, "c": 30.843}, "sites": [["Rb", "2b", 0, 0, 0], ["Rb", "4f", "1/3", "2/3", 0.0171], ["Rb", "6h", 0.4318, 0.0864, 0.25], ["Rb", "12i", 0.0743, 0.3907, 0.6404], ["O", "4f", "1/3", "2/3", 0.6876]], "relaxed_in": "r²SCAN", "starting_structure": "a calculated one from the Materials Project"}, "ground_state": {"method": "r²SCAN", "program": "dft", "energy_above_hull_meV_per_atom": 0, "magnetic_order": "ferromagnetic", "kind_of_order_is_decided_in_this_method": false}, "notes_on_the_results": {"notes": ["The run for the nuclei lost most of the crystal's weak moments, so its values aren't those of the magnetic state.", "The gradients are for atoms at rest. Vzz is the tensor's principal value of largest size, in 10²¹ V/m², and η its asymmetry. C_Q is the size of eQVzz/h, for ⁸⁷Rb, which has spin 3/2 and Q = +133.5 mb (Stone, IAEA, INDC(NDS)-0833, 2021). A site's number counts its element's sites in the structure's order. None is given as a value, since a gradient at Rb didn't settle.", "The gradient at Rb1 didn't settle, since its Vzz of about −0.13 changes by 0.46 on a coarser mesh of k-points.", "The gradient at Rb2 didn't settle, since its Vzz of about +0.08 changes by 0.42 on a coarser mesh of k-points.", "At Rb3, Vzz = +8.37 at right angles to c and η = 0.23, so ⁸⁷Rb has C_Q = 27.0 MHz and its NQR line at 13.6 MHz.", "At Rb4, Vzz = −9.31 towards a neighbouring O and η = 0.03, so ⁸⁷Rb has C_Q = 30.1 MHz and its NQR line at 15.0 MHz.", "Vzz at other sites: O −0.71.", "At another element's site that isn't called unsure, a coarser mesh of k-points may change the gradient by up to a quarter, or by 0.04 × 10²¹ V/m² where it is small.", "The remaining notes are on the crystal's structure and ground state.", "The magnetic order is undecided, since a rougher run with opposed spins, which are slight within the atomic spheres, ended near or below parallel spins and wasn't followed up."]}, "run_times": {"this_property": ["r²SCAN single point with electric field gradients, 2 runs (28 atoms, spin-polarised): 7.7 min (72 k-points) and 20 min (50 k-points) on 16 vCPUs (AMD EPYC)."]}}